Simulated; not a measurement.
{"formula": "Si3N4", "space_group": "P31c", "property": "point defect", "of": {"defect": "Sc on Si's site", "site": ["Si", "6c", 0.082, 0.5125, 0]}, "method": {"name": "HSE06 supercell at one k-point, with the atoms relaxed from where r²SCAN left them after a search in PBEsol, and corrected for its size, with r²SCAN's changes of energy in a larger supercell of 168 atoms", "program": "VASP 6.6.1, with our DFT code for the band gap and the permittivities, and pydefect 0.10.1 for the correction", "known_error": "Only two deep acceptors' levels were checked, which were 0.06 and 0.13 eV deeper than measured; those tests had no larger supercell and no relaxation in the hybrid. This method failed a later check on 3d metals on a host atom's site, though it would have passed without the cases in Ge. It missed 10 of 29 measured levels, and we allowed at most a fifth. With each missed one put at a band edge, it was off by 22% of the gap on average, and a guess of mid-gap by 22%. That leaves out 16 more, which it hadn't settled or hadn't been run for. Of the 14 in hosts other than Ge it missed 1, and was off by 9%, against that guess's 22%."}, "notes": ["Where Sc has a partly filled d or f shell, its levels are less sure, since its starting structures and spins come from semilocal functionals, and a hybrid too can misplace such a shell.", "This Sc has no valence electron left to give once the defect's charge is −1, so at +1 the further holes are on the host's atoms. Only the nearest neighbours are listed, so longer bonds may be left out. An element's sites are numbered in the order in which the structure lists them.", "The remaining notes are on the crystal's structure and ground state.", "The gap in r²SCAN is typically 20 to 30% too narrow, by our tests."], "caution": "Some of these results are doubtful; see the notes after them.", "structure": {"cell": {"a": 7.752, "c": 5.62}, "sites": [["Si", "6c", 0.082, 0.5125, 0], ["Si", "6c", 0.0863, 0.8329, 0.2921], ["N", "2a", 0, 0, 0.2927], ["N", "2b", "1/3", "2/3", 0.9444], ["N", "6c", 0.0034, 0.6852, 0.0386], ["N", "6c", 0.0455, 0.3902, 0.2727]], "relaxed_in": "r²SCAN", "starting_structure": "a calculated one from the Materials Project"}, "values": {"host_band_gap_eV": 6.13, "stable_charges": [1, -1], "transition_levels": [{"charges": "+1/-1", "above_valence_band_eV": 0.91, "below_conduction_band_eV": 5.23}]}, "ground_state": {"method": "r²SCAN", "program": "our DFT code", "energy_above_hull_meV_per_atom": 0, "magnetic_order": "none"}, "notes_on_the_results": {"notes": ["Charges from +1 to −2 were calculated, in a supercell of 84 atoms whose images lie 9.6 Å apart. There, at one mean-value k-point, away from Γ, VASP relaxed 39 defect structures with PBEsol, and then, with r²SCAN, the best at each charge that the defect held. A relaxation stops, often at its first step in the second functional, once it is predicted to gain under 4 meV more in the first or 8 meV in the second, and that gain is counted. One that runs out of steps may have up to 50 meV left. The size correction (after Kumagai and Oba) uses a static permittivity of 7.6 to 7.8 by axis. Each of two sites of Si had its own search through the charges. The numbers here are for the site Si1, on which the defect costs least in r²SCAN, to within 0.05 eV, at a charge of +1.", "VASP then relaxed the perfect cell and five of the defect's structures in HSE06, on the same lattice. The perfect cell's atoms moved by up to 0.01 Å, which gained 0.00 eV, and the defect's structures were given the same moves beforehand. The valence-band top is the perfect cell's highest level, moved by r²SCAN's step from its k-point to the true top, and the gap of 6.1 eV is HSE06's by our DFT code.", "With r²SCAN, VASP also relaxed the states that are stable or nearly so in a larger supercell, of 168 atoms whose images lie 13.4 Å apart, and corrected them likewise. That changed their energies by +0.08 eV at +1, 0.00 eV at 0, −0.04 eV at −1 and −0.08 eV at −2. HSE06 wasn't run in that cell, and its energies at those charges are given the same changes.", "As the Fermi level rises through the gap, the defect's charge goes from +1 to −1. (+1/−1) lies 0.91 eV above the valence-band top and 5.23 eV below the conduction-band bottom. It takes more than one electron at once (negative U), and there the charge 0 lies 0.44 eV higher.", "Counting from the valence-band top, the study from r²SCAN's energies, in the same gap, has (+1/−1) at 0.89 eV.", "At a charge of −1, it has 4 N at 1.97 to 2.01 Å, where Si had 4 N at 1.74 Å. At a charge of +1, it has 4 N at 2.00 to 2.39 Å, where Si had 4 N at 1.74 Å (of which 1 N is now 4.28 Å away), and lies 1.7 Å off the site, and one N atom has moved 0.9 Å away from the defect's site, and two N have formed a bond of 1.50 Å.", "The defect's own relaxation in HSE06 gained 0.01 eV at +1, 0.01 eV at 0, 0.01 eV at −1 and 0.02 eV at −2.", "The following capture's numbers are only for information, and aren't settled, since one of its two states isn't counted as stable. At a charge of 0 the defect can capture an electron from the conduction-band bottom, which frees 5.67 eV. The atoms then move, by 1.1 amu^½ Å in mass-weighted distance, and give 0.79 eV to phonons, so the emission peaks at 4.88 eV. Of that relaxation, 0.23 eV is the correction for the cell's size, mostly for the ions' polarisation beyond it. The motion and its forces are only those within the cell. By the forces that set off that motion, the phonons' mean energy is 89 meV, and so the Huang–Rhys factor is 8.9. That makes the band 0.63 eV wide at half its height in the cold, and 0.65 eV at 300 K. The two states' parabolas cross 7.5 eV up, which is the classical barrier to capture without light. Any error in HSE06's gap passes into these energies. This capture is at the level (0/−1), 0.46 eV above the valence-band top and 5.67 eV below the conduction-band bottom. That isn't among the levels above, since the state at a charge of 0 misses being stable by 0.44 eV where it comes nearest. In that state, with one unpaired electron and 66% of the atoms' spin on one N, it has 4 N at 1.95 to 2.07 Å, where Si had 4 N at 1.74 Å.", "The levels on the other site are only for information, and are from r²SCAN's energies in the first supercell, counted from HSE06's valence-band top. On Si2 it costs 0.31 eV more in mid-gap, and has (0/−1) at 1.11 eV; (−1/−2) at 6.06 eV.", "HSE06 often makes so wide a gap too narrow, by a few tenths of an eV or, in the widest, by over 2 eV, so levels may lie further from one edge or both than is given, and one just inside the true gap may be missed.", "Another form of this crystal is 3 meV per atom lower, so this one may be unstable to a distortion that this supercell can't hold.", "The functionals r²SCAN, HSE06 and DD-RSH-CAM agree that this defect can turn positive (a donor level) or negative (an acceptor level), but not on its charges: in r²SCAN and HSE06 it is stable at a charge of +1 and −1; in DD-RSH-CAM at +1, −1 and −2. A level counts here however deep it is, and needn't dope the crystal. Further charges may be stable in r²SCAN. The one level that can be compared is (+1/−1): r²SCAN, HSE06 and DD-RSH-CAM put it 15%, 15% and 21% of the way up their gaps, and differ by 6% of the gap. These results aren't independent: each hybrid starts from r²SCAN's structures and spins and tries no other charge, and r²SCAN takes HSE06's band edges.", "Across a series of dopants on Si's site in this crystal, r²SCAN, HSE06 and DD-RSH-CAM mostly agree on the trend of the levels that all three give as values. Among 11 dopants, 38 pairs of those levels have the same charges and lie at least 5% of the gap apart in some functional, and all three put 37 of these pairs in the same order. That leaves out any level that one of them doesn't settle, on which they may agree less. On whether a dopant can turn positive, negative, both or neither anywhere in the gap, they agree for 6 of the 7 whose stable charges all three give."]}, "run_times": {"this_property": ["Our DFT code, r²SCAN single point (28 atoms, 36 k-points): 8 s on 4 vCPUs (AMD EPYC).", "Our DFT code, HSE06 single point with band energies (28 atoms, 24 k-points, bands at 1 k-point): 51 s on 16 vCPUs (AMD EPYC).", "Our DFT code, r²SCAN single point with band energies (28 atoms, 80 k-points, bands at 4 k-points): 10 s on 4 vCPUs (AMD EPYC).", "Our DFT code, r²SCAN DFPT Γ-point phonons, permittivity and Born charges with their ground state (28 atoms, 36 k-points, further k-points of its own for the field's response): 52 s on 16 vCPUs (AMD EPYC).", "pydefect, finite-size charge corrections, 62 runs: 2 to 4 s each on 4 vCPUs, summing to 2.3 min.", "Its runs, timed or not, include those on the perfect crystal, and the semilocal search for the defect's structures."]}}